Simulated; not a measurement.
{"formula": "DyIrGe2", "space_group": "Immm", "property": "Mössbauer parameters", "of": {"nucleus": "193Ir"}, "method": {"name": "r²SCAN", "program": "our DFT code", "known_error": "These runs use's own PAW data, which differ from the ground state's."}, "notes": ["Spin–orbit coupling is left out, which can move the gradients at and beside Ir. In our tests it moved some heavy elements' by next to nothing, and Bi's in Bi₂Se₃ by over half.", "The remaining notes are on the crystal's structure and ground state.", "Dy is calculated as trivalent, with its 4f electrons held in the core, so their moment and levels are left out. Its PAW file is pslibrary's, regenerated with an added f projector that was set by agreement with VASP.", "The ground state's values with spin–orbit coupling are our DFT code's without it, plus the changes that VASP finds in r²SCAN, since our DFT code can't add it with our PAW files that hold 4f electrons in the core."], "structure": {"cell": {"a": 4.252, "b": 8.828, "c": 16.055}, "sites": [["Dy", "4g", 0, 0.2395, 0], ["Dy", "4i", 0, 0, 0.2057], ["Ir", "8l", 0, 0.2486, 0.3549], ["Ge", "4i", 0, 0, 0.4227], ["Ge", "4j", 0.5, 0, 0.0766], ["Ge", "8l", 0, 0.3461, 0.2013]], "relaxed_in": "r²SCAN", "starting_structure": "a calculated one from the Materials Project"}, "values": {"sites": {"Ir": {"isomer_shift_mm_per_s": 0.19, "quadrupole_splitting_mm_per_s": -2.57, "Vzz_1e21_V_per_m2": -15.3, "asymmetry": 0.75, "Vzz_axis": "towards a neighbouring Ge"}}}, "ground_state": {"method": "r²SCAN", "program": "our DFT code", "energy_above_hull_meV_per_atom": 0, "magnetic_order_without_4f_moments": "none"}, "notes_on_the_results": {"notes": ["The parameters are for atoms at rest. Velocities are for the γ ray of 73 keV. The splitting has the sign of eQVzz, for the ground level's tabulated quadrupole moment Q of +751 mb (Stone, IAEA, INDC(NDS)-0833, 2021).", "By Löwdin's projections in our DFT code, Ir's d orbitals hold 8.09 electrons, and dxy + dx²−y² − (dxz + dyz)/2 − dz² is −0.01, with z along the axis of Vzz. These counts move charge from anions to cations, so they compare only between sites with like neighbours, and to about 0.03 electron. A positive imbalance makes Vzz more positive, but uneven p orbitals, which aren't counted, often outweigh it.", "The isomer shift is against Ir metal, from the density at the nucleus by a straight line that is fitted to the measured shifts of 7 sites. So few sites make the known error itself unsure, and five of them are complex ions, which we calculated in salts of our own choice. Any hyperfine field from the 4f moments of Dy is left out."]}, "run_times": {"this_property": ["Our DFT code, r²SCAN single point with electric field gradients (16 atoms, 640 k-points): 3.4 min on 4 vCPUs (Intel Xeon).", "Our DFT code, r²SCAN single point with electric field gradients on a coarser k-mesh as a check (16 atoms, 288 k-points): 42 s on 4 vCPUs (Intel Xeon).", "Our DFT code, r²SCAN single point (16 atoms, 288 k-points): 22 s on 16 vCPUs (AMD EPYC).", "Together these used 22 vCPU-minutes."]}}